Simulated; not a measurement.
{"material": "P4/mmm MnAl(001) on I4₁md TaAs(001)", "family": "joints between two conductors", "design": {"substrate": "TaAs", "film": "MnAl", "fit": 1}, "method": "One abrupt interface between two stoichiometric slabs in vacuum, at 0 K, with the film strained to the substrate. Indices are on the axes of each space group's standard setting. Each crystal was relaxed beforehand in r²SCAN+rVV10 in VASP. The learned potential PET-MAD ranked its faces and endings, and with D3 chose the arrangement, and but for magnetic metals and some other magnets set the film's thinning and inner displacements and each slab's far face, which DFT holds as they are. On earlier builds of our DFT code (PAW, 480 eV, dipole correction), r²SCAN+rVV10 first relaxed up to 6 Å on each side of the interface, and the same atoms of each slab alone, for up to three pairs of endings. The reported pair is the one that then had the highest work of separation less the cost of its two cuts, which is the potential's less what the bare slabs gain in DFT. The (001) of TaAs is cut with its metal outermost. Wherever its bare slab's outer plane isn't yet wholly of As, the method starts that slab again with its outer bilayer slid and turned over, so that each Ta lies over an atom of As in the next bilayer, and each As over one of Ta. The film is then joined to the substrate again. PET-MAD, with D3, tries 48 placings of the two relaxed slabs as rigid bodies, and r²SCAN+rVV10 relaxes the best. That cell ends 0.63 J/m² below the first, so it's reported, and its positions from the learned potential are that placing's. In the reported joined cell, TaAs's outer plane is wholly of As. The other bare slab is the search's own, and may not be its lowest.", "check_against_measurements": {"summary": "The works were compared with published values for 30 pairs. The 6 pairs of solid elements, whose values rest on estimated surface energies, were 0.27 J/m² off (root mean square), but the 24 of a metal on a carbide, nitride or boride, mostly measured as liquid drops and then raised by 28% (the median by which the solid metals' calculated surface energies exceed their liquids' measured surface tensions), were 1.3 J/m² too high on average, and their differences hardly beat predicting none (1.15 against 1.26 J/m²). The work functions of 41 faces, nearly all of elements, were 0.31 eV off, and 0.11 eV too low on average. Works between other compounds, and the distance, are unchecked. About a fifth of the library was added after this comparison: most of its magnets, ordered alloys and semimetals, every crystal of over 24 atoms, and those with Pr, Nd or a noble gas.", "properties": {"work of separation": {"bar": "missed, with an error in a change of 1.18 J/m², against a bar of 0.45 and 1.44 for predicting no change", "least_change_taken_as_resolved": "1.45 J/m²"}, "contact potential": {"bar": "missed, with an error in a change of 0.41 eV, against a bar of 0.30 and 0.82 for predicting no change", "least_change_taken_as_resolved": "0.45 eV"}}}, "warnings": ["r²SCAN often makes a magnetic metal's moments too large, as it may MnAl's.", "Nothing tests how far the two crystals would react in time, or whether this interface could be grown. Other faces, endings or oxygen contents can give very different values."], "caution": "Some of these results are doubtful; see the notes after them.", "substrate": {"formula": "TaAs", "space_group": "I4_1md", "lattice_lengths_A": [3.437, 3.437, 11.67], "face": "(001)", "cells_in_the_ending": 1, "outer_planes_before_relaxing": "Ta, As at 1.0 Å, Ta at 2.9 Å", "on_the_relaxed_bare_face": "each element's outermost atom lies at a depth of 0.0 Å for As and 1.1 Å for Ta", "bare_work_function_eV": null}, "film": {"formula": "MnAl", "space_group": "P4/mmm", "lattice_lengths_A": [2.79, 2.79, 3.52], "face": "(001)", "cells_in_the_ending": 1, "outer_planes_before_relaxing": "Mn, Al at 1.8 Å", "on_the_relaxed_bare_face": "each element's outermost atom lies at a depth of 0.0 Å for Mn and 1.8 Å for Al", "note": "The lattice lengths are the unstrained crystal's, and the bare levels the strained film's.", "bare_work_function_eV": null}, "fit": "8 cells of MnAl(001) on 5 of TaAs(001), with [1-10] along [2-10], in 59.1 Å² and 104 atoms; the film is strained by −2.6% and −2.6% in the plane and +2.9% along its normal", "values": {"work_of_separation_J_per_m2": 2.57, "shortest_distance_across_A": 2.4, "contact_potential_eV": null}, "standard_errors": {}, "definitions": {"work_of_separation_J_per_m2": "The energy to part the interface into two relaxed slabs, with the film still strained.", "shortest_distance_across_A": "The shortest distance between an atom of the substrate and one of the film.", "contact_potential_eV": "The film's work function less the substrate's, on the bare faces that join."}, "search": ["the learned potential PET-MAD, with D3's dispersion, relaxed 32 placings of 2 pairs of endings, and has a work of separation of 5.43 J/m² for the first joined cell, against its own bare slabs", "TaAs ends, before relaxing and in one cell of its face, in Ta, As at 1.0 Å, Ta at 2.9 Å", "MnAl ends, before relaxing and in one cell of its face, in Mn, Al at 1.8 Å", "the potential has no spin, and was given Cr in place of Mn", "in the search, magnetic MnAl kept its bulk's structure throughout"], "other_endings": null, "bonding": "shortest distance across 2.40 Å (Mn–As, the film's atom first); contacts within 1.17 times their covalent radii and 0.7 Å of both atoms' shortest: Mn–As 27.1 per nm² at 2.40–2.74 Å, Mn–Ta 6.8 per nm² at 3.09–3.10 Å", "magnetism": ["bulk MnAl is antiferromagnetic, with 3.1 µB on Mn, which came lowest from 6 collinear starts in VASP's r²SCAN before it was relaxed, by 30 meV for each magnetic atom; longer and non-collinear orders weren't tried, and the real crystal's may differ", "in our DFT code, by Hirshfeld's partition and not in VASP's spheres, its magnetic atoms nearest the interface have 3.5 µB on Mn, against 4.1 µB on Mn at the bare face; inside the slab they have 2.9 µB on Mn", "MnAl's cells are counted as magnetic ones, and its slab's moments needn't cancel", "with spins started as in the bulk, the joined cell has 2.4 µB, and its parts 9.0"], "moments_of_the_structures_atoms_bohr_magnetons": null, "structure": {"cell_A": [[3.437, 6.875, 0.0], [-6.875, 3.437, 0.0], [0.0, 0.0, 38.4]], "symbols": "As Ta As Ta As Ta As Ta As Ta As Ta As Ta As Ta As Ta As Ta As Ta As Ta As Ta As Ta As Ta As Ta As Ta As Ta As Ta As Ta Al Mn Al Mn Al Mn Al Mn Al Mn Al Mn Al Mn Al Mn Al Mn Al Mn Al Mn Al Mn Al Mn Al Mn Al Mn Al Mn Al Mn Al Mn Al Mn Al Mn Al Mn Al Mn Al Mn Al Mn Al Mn Al Mn Al Mn Al Mn Al Mn Al Mn Al Mn Al Mn", "substrate_atoms": 40, "positions_from_the_learned_potential_A": [[-3.43, 5.15, 7.0], [-1.71, 6.86, 7.96], [-3.43, 3.44, 9.96], [-1.72, 5.15, 10.95], [-1.72, 3.44, 12.85], [0.0, 5.15, 13.84], [0.0, 1.72, 16.66], [1.72, 6.87, 15.57], [-3.43, 8.58, 7.0], [-5.15, 3.43, 7.96], [-3.43, 6.87, 9.96], [-1.72, 8.59, 10.95], [-1.72, 6.87, 12.85], [-3.43, 1.72, 13.84], [-3.44, 8.59, 16.66], [-5.15, 6.87, 15.57], [0.0, 1.71, 7.0], [-5.15, 6.86, 7.96], [-3.43, 10.31, 9.96], [-5.15, 5.15, 10.95], [-5.15, 3.44, 12.85], [-3.43, 5.15, 13.84], [0.0, 8.59, 16.66], [-5.15, 3.43, 15.57], [0.0, 5.15, 7.0], [1.73, 6.86, 7.96], [0.0, 3.44, 9.96], [1.72, 5.15, 10.95], [-5.15, 6.87, 12.85], [-3.43, 8.59, 13.84], [-3.44, 5.15, 16.66], [-1.72, 3.43, 15.57], [0.0, 8.58, 7.0], [-1.71, 3.43, 7.96], [0.0, 6.87, 9.96], [-1.72, 1.72, 10.95], [1.72, 6.87, 12.85], [0.0, 1.72, 13.84], [0.0, 5.15, 16.66], [-1.72, 6.87, 15.57], [-3.45, 5.16, 31.4], [-1.74, 4.31, 29.59], [-3.45, 5.16, 27.78], [-1.74, 4.31, 25.97], [-3.45, 5.16, 24.16], [-1.74, 4.31, 22.34], [-3.45, 5.17, 20.53], [-1.74, 4.31, 18.7], [-1.74, 8.6, 31.4], [-0.02, 7.74, 29.59], [-1.74, 8.6, 27.78], [-0.02, 7.74, 25.97], [-1.74, 8.6, 24.16], [-0.02, 7.74, 22.34], [-1.74, 8.6, 20.53], [-0.02, 7.74, 18.7], [-4.31, 7.74, 31.4], [-2.6, 6.88, 29.59], [-4.31, 7.74, 27.78], [-2.6, 6.88, 25.97], [-4.31, 7.74, 24.16], [-2.6, 6.88, 22.34], [-4.31, 7.74, 20.53], [-2.6, 6.88, 18.7], [-0.02, 3.45, 31.4], [-5.17, 6.02, 29.59], [-0.02, 3.45, 27.78], [-5.17, 6.02, 25.97], [-0.02, 3.45, 24.16], [-5.17, 6.02, 22.34], [-0.02, 3.45, 20.53], [-5.17, 6.02, 18.7], [-6.03, 4.31, 31.4], [-4.31, 3.45, 29.59], [-6.03, 4.31, 27.78], [-4.31, 3.45, 25.97], [-6.03, 4.31, 24.16], [-4.31, 3.45, 22.34], [-6.03, 4.31, 20.53], [-4.31, 3.45, 18.7], [1.7, 6.88, 31.4], [-3.45, 9.46, 29.59], [1.7, 6.88, 27.78], [-3.45, 9.46, 25.97], [1.7, 6.88, 24.16], [-3.45, 9.46, 22.34], [1.7, 6.88, 20.53], [-3.45, 9.46, 18.7], [-0.88, 6.02, 31.4], [0.84, 5.17, 29.59], [-0.88, 6.02, 27.78], [0.84, 5.17, 25.97], [-0.88, 6.02, 24.16], [0.84, 5.17, 22.34], [-0.88, 6.02, 20.53], [0.84, 5.17, 18.7], [-2.6, 2.59, 31.4], [-0.88, 1.73, 29.59], [-2.6, 2.59, 27.78], [-0.88, 1.73, 25.97], [-2.6, 2.59, 24.16], [-0.88, 1.73, 22.34], [-2.6, 2.59, 20.53], [-0.88, 1.73, 18.7]], "relaxed_positions_A": [[-3.43, 5.15, 7.0], [-1.71, 6.86, 7.96], [-3.43, 3.44, 9.96], [-1.72, 5.15, 10.95], [-1.72, 3.44, 12.86], [0.01, 5.16, 13.8], [0.03, 1.74, 16.56], [1.72, 6.87, 15.66], [-3.43, 8.58, 7.0], [-5.15, 3.43, 7.96], [-3.43, 6.87, 9.96], [-1.72, 8.59, 10.95], [-1.71, 6.87, 12.86], [-3.43, 1.71, 13.79], [-3.41, 8.56, 16.55], [-5.14, 6.87, 15.63], [0.0, 1.71, 7.0], [-5.15, 6.86, 7.96], [-3.43, 10.31, 9.96], [-5.15, 5.15, 10.95], [-5.15, 3.43, 12.86], [-3.43, 5.15, 13.81], [-0.02, 8.62, 16.55], [-5.15, 3.45, 15.62], [0.0, 5.15, 7.0], [1.73, 6.86, 7.96], [0.0, 3.44, 9.96], [1.72, 5.15, 10.95], [-5.15, 6.87, 12.86], [-3.44, 8.6, 13.79], [-3.43, 5.15, 16.68], [-1.73, 3.44, 15.63], [0.0, 8.58, 7.0], [-1.71, 3.43, 7.96], [0.0, 6.87, 9.96], [-1.72, 1.72, 10.95], [1.72, 6.87, 12.86], [-0.0, 1.71, 13.8], [-0.02, 5.12, 16.56], [-1.72, 6.86, 15.62], [-3.43, 5.15, 31.43], [-1.72, 4.29, 29.62], [-3.43, 5.15, 27.81], [-1.72, 4.29, 26.0], [-3.43, 5.15, 24.19], [-1.7, 4.31, 22.35], [-3.43, 5.15, 20.48], [-1.57, 4.63, 18.48], [-1.72, 8.59, 31.43], [0.0, 7.73, 29.62], [-1.72, 8.59, 27.81], [0.0, 7.73, 26.0], [-1.72, 8.59, 24.19], [-0.0, 7.71, 22.35], [-1.72, 8.59, 20.39], [-0.19, 7.11, 18.41], [-4.29, 7.73, 31.43], [-2.57, 6.87, 29.62], [-4.29, 7.73, 27.81], [-2.57, 6.87, 26.0], [-4.29, 7.73, 24.19], [-2.59, 6.89, 22.35], [-4.29, 7.71, 20.58], [-2.91, 7.02, 18.47], [0.0, 3.43, 31.43], [-5.15, 6.01, 29.62], [0.0, 3.43, 27.81], [-5.15, 6.01, 26.0], [0.0, 3.43, 24.19], [-5.17, 6.0, 22.35], [0.0, 3.43, 20.39], [-5.3, 5.67, 18.48], [-6.01, 4.29, 31.43], [-4.29, 3.43, 29.62], [-6.01, 4.29, 27.81], [-4.29, 3.43, 26.0], [-6.01, 4.29, 24.19], [-4.28, 3.42, 22.35], [-5.99, 4.3, 20.57], [-3.96, 3.28, 18.47], [1.72, 6.87, 31.43], [-3.43, 9.45, 29.62], [1.72, 6.87, 27.81], [-3.43, 9.45, 26.0], [1.72, 6.87, 24.19], [-3.43, 9.46, 22.35], [1.72, 6.87, 20.43], [-3.24, 10.07, 18.41], [-0.86, 6.01, 31.43], [0.86, 5.15, 29.62], [-0.86, 6.01, 27.81], [0.86, 5.15, 26.0], [-0.86, 6.01, 24.19], [0.88, 5.15, 22.35], [-0.88, 6.01, 20.57], [1.48, 4.97, 18.43], [-2.57, 2.57, 31.43], [-0.86, 1.71, 29.62], [-2.57, 2.57, 27.81], [-0.86, 1.71, 26.0], [-2.57, 2.57, 24.19], [-0.87, 1.72, 22.35], [-2.58, 2.6, 20.58], [-1.47, 1.9, 18.43]], "largest_force_eV_per_A": 0.051}, "notes_on_the_results": {"warnings": ["The MnAl that is made as a ferromagnet has extra Mn (Fang et al., Sci. Rep. 8, 2525), which this crystal lacks.", "TaAs has few states at its Fermi level, which its faces, strain or doping can therefore move, and it's calculated without spin–orbit coupling.", "The joined cell has rearranged, moving an atom of Ta in TaAs by 2.1 Å, and another search could end elsewhere.", "Alone, the slab of TaAs has rearranged, moving an atom of Ta by 2.1 Å, much as in the joined cell. Its bare levels are that slab's, and the work is measured against it.", "The new slab is one more start, and not a search of the face's reconstructions, and the second joined cell is one more placing. A lower joined cell would have a higher work, and could have another line-up and dipole. The comparison with measurements had each search's own bare slabs and joined cell, so it doesn't test a work that is found this way.", "The pairs of endings were ranked before this one was started again, and another could come first if it were too. The standard errors don't allow for that, or for a tie between endings.", "Only the first pair of endings was started again, so the others' values aren't given.", "Another pair of endings tied with the first, in that ranking or in the potential's alone."], "why_null": "Values of bare_work_function_eV, contact_potential_eV, other_endings and moments_of_the_structures_atoms_bohr_magnetons that aren't known to be sound are left out."}, "run_times": ["structure search with the learned potential PET-MAD and D3 (104 atoms): 85 s on 16 vCPUs (AMD EPYC).", "r²SCAN+rVV10 relaxation of a slab in our DFT code, 5 runs (40 to 104 atoms): 21 to 847 s each on 16 vCPUs (AMD EPYC, Intel Xeon).", "r²SCAN+rVV10 single point of a slab in our DFT code, 2 runs (104 atoms): 383 to 495 s each on 60 vCPUs (Intel Xeon).", "r²SCAN+rVV10 single point of a slab in our DFT code, 3 runs (40 to 64 atoms): 40 to 422 s each on 16 vCPUs (AMD EPYC, Intel Xeon).", "r²SCAN+rVV10 single point of a slab, with spin, in our DFT code, 2 runs (104 atoms): 480 to 487 s each on 32 vCPUs (AMD EPYC, Intel Xeon).", "r²SCAN+rVV10 single point of a slab in our DFT code, 2 runs (40 atoms): 85 to 122 s each on 8 vCPUs (AMD EPYC).", "r²SCAN+rVV10 single point of a slab, with spin, in our DFT code (64 atoms): 291 s on 16 vCPUs (Intel Xeon).", "r²SCAN+rVV10 relaxation of a slab in our DFT code (40 atoms): 80 s on 8 vCPUs (AMD EPYC).", "search of a film's placings with the learned potential PET-MAD and D3 (104 atoms): 65 s on 16 vCPUs (AMD EPYC).", "r²SCAN+rVV10 relaxation of a slab in our DFT code (104 atoms): 1,316 s on 16 vCPUs (AMD EPYC)."]}